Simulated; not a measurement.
{"formula": "AgZn2GaSe4", "space_group": "I-42m", "property": "barrier to an ion's migration", "of": {"ion": "Ag", "charge": 1, "mechanism": "vacancy", "path": "the easiest"}, "method": {"name": "HSE06 in a supercell, on paths from nudged elastic bands in the learned potential PET-MAD", "program": "The DFT code, with UPET 0.3.1 and ASE 3.30 for the paths", "known_error": "In our tests on 21 barriers of charged defects in insulators, nearly all of them vacancies, HSE06 missed the measured one by 0.16 eV on average and was too low in 17, where r²SCAN missed by 0.13 eV."}, "notes": ["The barrier is the least energy, above the lowest form of one isolated vacancy, at which the hops that were found join into an endless path. The energy to make the vacancy, its binding to other defects, and zero-point motion are left out.", "The supercell has 64 atoms and repeats every 11.6 Å, with the crystal's lattice held. The vacancy is made by removing Ag⁺, against a uniform background charge, so no polaron goes with it. The lattice is r²SCAN's, and HSE06's own could give another barrier. The potential has no notion of charge, so its own energies may be those of another charge.", "The potential's own figures and the size corrections come from structures that the learned potential PET-MAD relaxed and DFT didn't. The potential was trained on r²SCAN, and has no notion of charge.", "Each energy has its own size correction, for the strain between the defect and its periodic copies, which the potential finds in a cell of 320 atoms. By a sum over point charges, the charge's interaction with its copies makes the barrier too high by about 0.6 eV divided by the static permittivity, which wasn't calculated.", "HSE06 samples the supercell's whole zone with one special k-point.", "The search follows a limited number of forms and hops, and can miss a lower path.", "Fixed settings of the search for hops, unless a run says otherwise: BFGS relaxes the defect's forms to 0.015 eV/Å or for 150 steps, whichever comes first. Each hop is first relaxed halfway along, in up to 5 of the roomiest ways past the atoms in between. Only hops that may bear on a barrier, and a few more, get a band, by one of those ways. Another way gets one only if its middle lies below that band's top, so a lower way can be missed. A band starts with 5 to 9 images between its ends, and has springs of 1 eV/Å² and the improved tangent. FIRE moves it to 0.3 eV/Å or for 25 steps, and then, with its top image climbing and looser limits for the others, to 0.04 eV/Å or for 80 steps. A band that passes a resting place is split there. A top image that hasn't settled is then moved on its own, by BFGS. A hop is given up if its ends relax to other places, if over 0.12 eV/Å is left on its top image, or if an atom jumps over 2.2 Å between images. In a larger cell BFGS relaxes each form and saddle to 0.01 eV/Å or for 110 steps, with a saddle kept from moving along its unstable mode, or along its band if none is found. It counts as lost there if its fastest atom's distance to one of its 4 nearest neighbours changes by over 0.3 Å. Any band still running 120 minutes into the search is stopped, and so is any relaxation at 180 minutes.", "Fixed settings of the denser bands in PET-MAD: up to 12 hops that still have no saddle, and may decide the easiest path or the barrier that was asked for, get such bands from two starts, and keep the lower. Those have 7 to 35 images between their ends, whatever number the run has set, and springs of 5 eV/Å². FIRE moves them whole for up to 250 steps, and only then do their top images climb, by BFGS. They are given up 220 minutes into the search, and in this potential the search's other two limits on time are 180 minutes longer than usual.", "Fixed settings of DFT's correction of a hop: it takes up to 10 quasi-Newton steps, which start from the potential's force constants and move no atom over 0.2 Å. They end once the next is predicted to change the energy by under 0.02 eV, or 0.06 after the last that is allowed, and that change is added. A saddle whose first forces reach 0.15 eV/Å (rms) is also tested by a step off it, if any step is left. HSE06 takes its own such steps after the semilocal functional's, from that one's geometry and force constants wherever it has settled the cell.", "The remaining notes are on the crystal's structure and ground state.", "r²SCAN puts Cu's and Ag's filled d levels too high, so such a compound's gap is typically 0.6 to 1.1 eV too narrow, and can close."], "caution": "The crystal's structure or ground state is in some doubt; see the notes after the results.", "structure": {"cell": {"a": 5.823, "c": 11.212}, "sites": [["Ag", "2a", 0, 0, 0], ["Zn", "4d", 0, 0.5, 0.25], ["Ga", "2b", 0, 0, 0.5], ["Se", "8i", 0.2346, 0.2346, 0.3707]], "relaxed_in": "r²SCAN", "starting_structure": "a calculated one from the Materials Project"}, "values": {"barrier_eV": 1.5, "path_crosses_the_crystal": "in the ab plane", "hops_calculated_in_DFT": [{"between": "two Ag sites", "length_Å": 5.82, "direction": "along a", "saddle_above_the_lowest_form_eV": 1.5}, {"between": "two Ag sites", "length_Å": 8.24, "direction": "along ⟨110⟩", "saddle_above_the_lowest_form_eV": 1.69}, {"between": "two Ag sites", "length_Å": 6.96, "direction": "along ⟨111⟩", "saddle_above_the_lowest_form_eV": 1.74}], "neighbours_of_the_moving_ion": {"at_the_limiting_saddle": "4 Se at 2.61 Å and 2 Zn at 2.84 Å", "nearest_other_atom_there": "Ga at 3.02 Å", "nearest_Se_there_had_they_not_moved": "2.52 Å", "nearest_Se_when_it_is_on_its_lattice_site": "4 at 2.62 Å"}, "size_correction_in_the_barrier_eV": -0.08, "by_the_learned_potential_alone": {"barrier_eV": 1.4, "energies_along_the_limiting_hop_without_size_correction_eV": [0.0, 0.17, 0.6, 1.05, 1.38, 1.48, 1.39, 1.06, 0.61, 0.18, 0.0], "limiting_hop_bows_by_Å": 0.0}}, "ground_state": {"method": "r²SCAN", "program": "dft", "energy_above_hull_meV_per_atom": 9, "magnetic_order": "none"}, "notes_on_the_results": {"notes": ["For the vacancy, DFT's energy is that of a structure which the potential relaxed and DFT didn't, since DFT's forces on it were already small.", "For comparison, r²SCAN by the DFT code puts the limiting saddle 1.43 eV above the same form of the vacancy, with the same correction for the cell's size, where HSE06 has 1.50. r²SCAN's forces were already small for the vacancy and the saddle, which it left as the potential had relaxed them.", "On the vacancy as the potential had relaxed it, HSE06 found forces of 0.06 eV/Å (rms), for which the change from relaxing, under 0.02 eV, was only estimated. On the saddle as the potential had relaxed it, HSE06 found forces of 0.07 eV/Å (rms), and took 1 step, which moved atoms by up to 0.04 Å.", "HSE06's barrier was sought only for the easiest path. In the semilocal functional, the easiest path takes 1.43 eV, and joining hops into one network in all three directions takes 1.58 eV, by a calculation that rests partly on structures which only the potential relaxed. As the potential relaxes it, the path of the 1.58 eV hop bows 3.3 Å, so there may be other ways between its ends, which weren't followed.", "In the supercell the potential has 1.48 eV for the saddle that limits its own easiest path, and on the same structures, with no atom moved, a second potential, PET-OMat, has 1.50 eV.", "The remaining notes are on the crystal's structure and ground state.", "Learned potentials relaxed some other structures of this formula and put them higher, and DFT didn't calculate them, so one may still be lower."]}, "run_times": {"this_property": ["HSE06 single point, 8 runs: from 11 s (8 atoms, 32 k-points) to 1.8 min (63 atoms, 1 k-point, charged cell) on 16 vCPUs (AMD EPYC), summing to 11 min.", "r²SCAN single point (8 atoms, 32 k-points): 8 s on 4 vCPUs (AMD EPYC).", "The learned potential PET-MAD, relaxations and nudged elastic bands for a vacancy's hops, then single points of the smaller cell in PET-OMat (63 atoms, at least 3 paths, minima and saddles relaxed again with 319 atoms): 14 min on 16 vCPUs (AMD EPYC).", "The learned potential PET-MAD, finite-difference Hessian to precondition DFT's steps, 4 runs (63 atoms): 34 to 50 s each on 4 vCPUs (Intel Xeon), summing to 2.8 min.", "r²SCAN single point, 4 runs (63 atoms, 1 k-point, charged cell): 35 to 45 s each on 4 vCPUs (AMD EPYC), summing to 2.6 min.", "Together these used 7.2 vCPU-hours."]}}